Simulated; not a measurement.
{"material": "amorphous InGaZnO₄", "defect": "C in place of Ga", "method": "These results are calculated by density functional theory, in the hybrid HSE06 unless a key names another functional. The film is modelled by 6 periodic cells, with no surface, which were chosen from 8 for a low energy and a wide gap. First the learned potential PET-MAD-S 1.6 quenched them from the melt at about 60 K/ps, with springs to keep hot anions from pairing. r²SCAN then aged each by keeping whichever of over 100 local disturbances lowered it, and r²SCAN+rVV10 relaxed it to zero stress. Plain r²SCAN then relaxed its atoms once more. Each site is a random Ga atom of a cell. The film only relaxes about the defect, and isn't melted or annealed with it, so an impurity that was there during growth may be bonded otherwise. Our plane-wave PAW DFT code relaxed each charge at fixed volume and spin, first in r²SCAN (500 eV) from distorted starts and from the neighbouring charges' structures, and then in HSE06 (450 eV) from the best of those, at the k-point (¼, ¼, ¼), with Γ too for the band edges. Spin–orbit coupling and zero-point motion are left out. Charged cells have Kumagai and Oba's correction, and vertical levels that of Gake et al., both in our own code, with the film's dielectric constants from perturbation theory in r²SCAN, at Γ in one to three of its cells.", "known_error": "In our tests, mostly on vacancies, H and main-group guests in oxides and nitrides, a site's thermodynamic level in HSE06 moved by 0.05 eV in VASP at the same structures (root mean square), by 0.2 in a cell four times as large, and by 0.2 with 60% more starts, which moved a mean of six sites by 0.1. Most hardly moved, and a few by 1 eV or more. Those starts moved HSE06's vertical levels by 0.4 eV, and formation energies in both HSE06 and r²SCAN by 0.2, apart from two sites in Si₃N₄. Where we compared them, HSE06's gaps of such cells lay from about 1.5 eV under measured ones (SiO₂ and AlN) to about 1 over (Nb₂O₅), so whether a level near an edge is in a real film's gap isn't settled.", "check_against_measurements": "In HSE06, eleven vertical levels in amorphous oxides were 0.9 eV from measured absorption, photoemission and detrapping energies (root mean square), which misses our bar of 0.6, though an absorption also has the attraction that these leave out. The error in a change was 1.2 eV, against 2.1 for predicting none. HSE06's thermodynamic levels in two silicate glasses failed against redox potentials in melts: under 80% of pairs were in order, and changes were worse than predicting none. A melt compensates each charge and these cells don't, and the errors follow the defect's charge, by about 1 eV for each unit.", "definitions": "A level is the Fermi level at which two relaxed charges are equal in energy, whatever barrier lies between them. A vertical level keeps the atoms of its first charge, and has no attraction between electron and hole. Each method's edges are its own highest filled and lowest empty levels of the same cell with nothing added. They can be tail states, and they and the film's own traps can lie on the miscoordinated atoms that a fast quench leaves. U is the level at which a charge gains an electron less that at which it loses one. It is given only at sites where every carrier is on or beside the defect, and the spin on the C changes in both steps with no bond between anions made or broken, so its mean needn't be the difference of the mean levels. A carrier counts as spread if under about half of it lies in a sphere of 15 atoms' volume. So small a cell can't hold a shallow, hydrogen-like state. A state with no unpaired electron is spin-restricted. Each method has its own state of each charge, which is the lowest that it found, except that one with a spread carrier has to be 0.7 eV lower to count, and one with a carrier trapped elsewhere 0.5 eV. Charges that weren't tried can be lower, as the film itself can trap further carriers. A bond is any contact within 0.45 Å of the covalent radii's sum that no third atom bridges at over 80°. Formation energies have the Fermi level at the method's own valence edge, and exchange atoms with graphite and α-Ga. They leave out what the glass itself gained, where undoing the defect shows a gain. If the C held all the change, its formal valence would be the charge plus 3. An atom's spin or share is that in its Voronoi cell.", "charges_tried": ["+1", "0", "−1"], "site": "3 of 6", "place_angstrom": [2.57, 9.74, 6.59], "bonds_of_the_Ga_that_was_there_in_r2scan": "O at 1.84, O at 1.84, O at 1.85, O at 1.91 Å", "the_host_cells_atoms_by_number_of_bonds_in_r2scan": {"Ga": {"4": 9, "5": 6}, "In": {"5": 5, "6": 10}, "O": {"3": 24, "4": 36}, "Zn": {"4": 10, "5": 5}}, "structure_before_relaxing_made_from_the_r2scan_host": {"lattice_angstrom": [[11.193, -0.262, -0.136], [-0.263, 10.803, -0.078], [-0.131, -0.079, 10.673]], "positions_angstrom": {"Ga1": [0.13, 7.38, 0.63], "Ga2": [3.86, 1.04, 4.49], "Ga3": [5.54, 6.13, 0.78], "Ga4": [6.96, 1.76, 7.5], "Ga5": [9.32, 9.32, 11.38], "Ga6": [7.17, 3.53, 2.09], "Ga7": [4.3, 9.15, 3.38], "Ga8": [9.48, 0.46, 6.67], "Ga9": [1.56, 3.1, 3.45], "Ga10": [9.74, 8.74, 3.86], "Ga11": [3.21, 8.13, 0.65], "Ga12": [6.94, 7.1, 3.56], "Ga13": [5.36, 2.3, 10.32], "Ga14": [8.97, 8.47, 6.85], "In15": [2.09, 1.77, 6.79], "In16": [7.76, 2.2, 4.61], "In17": [4.68, 3.79, 7.03], "In18": [1.55, 6.71, 3.29], "In19": [4.29, 6.9, 5.77], "In20": [10.52, 3.91, 1.05], "In21": [4.56, 4.21, 3.6], "In22": [0.8, 10.43, 9.0], "In23": [10.08, 5.67, 8.34], "In24": [3.47, 1.12, 1.37], "In25": [7.38, 5.16, 6.05], "In26": [1.71, 4.87, 6.41], "In27": [4.36, 10.01, 8.98], "In28": [6.05, 9.75, 5.97], "In29": [10.47, 2.58, 8.89], "O30": [6.67, 5.79, 10.16], "O31": [5.87, 8.57, 9.52], "O32": [6.16, 5.68, 4.44], "O33": [0.9, 1.2, 2.87], "O34": [2.98, 0.22, 8.07], "O35": [9.38, 7.53, 10.98], "O36": [10.04, 7.03, 6.79], "O37": [8.85, 4.21, 4.88], "O38": [2.71, 8.86, 9.72], "O39": [5.22, -0.16, 4.45], "O40": [5.42, 5.82, 7.2], "O41": [2.51, 4.77, 2.8], "O42": [8.6, 4.72, 1.95], "O43": [3.66, 4.84, 5.39], "O44": [9.15, 9.92, 8.02], "O45": [8.77, 7.16, 3.83], "O46": [5.62, 4.69, 1.85], "O47": [3.22, 7.77, 4.12], "O48": [0.42, 6.83, 9.6], "O49": [-0.2, 3.56, 3.12], "O50": [3.35, 2.34, 3.22], "O51": [8.77, 1.85, 7.92], "O52": [-0.13, 6.12, 1.99], "O53": [9.45, 4.27, 9.84], "O54": [0.45, 5.91, 4.91], "O55": [8.03, 5.49, 7.95], "O56": [7.86, 10.2, 0.2], "O57": [9.86, 1.55, 5.19], "O58": [4.2, 8.91, 6.79], "O59": [9.37, 9.59, 5.44], "O60": [5.9, 2.95, 8.68], "O61": [3.92, 3.08, 0.32], "O62": [7.15, 2.77, 0.35], "O63": [11.04, 4.04, 7.35], "O64": [5.83, 8.32, 4.36], "O65": [7.58, 0.6, 5.98], "O66": [0.3, 1.29, 7.91], "O67": [6.65, 3.17, 6.26], "O68": [9.58, 9.92, 2.47], "O69": [3.78, 6.37, 0.36], "O70": [10.19, 1.86, 0.18], "O71": [6.25, 0.13, 8.1], "O72": [2.97, 10.47, 2.74], "O73": [1.63, 8.0, 1.54], "O74": [8.46, 1.89, 2.61], "O75": [1.28, 3.08, 5.32], "O76": [-0.26, 9.97, 10.75], "O77": [1.03, 9.05, 7.35], "O78": [1.89, 1.07, 10.51], "O79": [2.33, 6.77, 6.89], "O80": [4.07, 2.02, 6.03], "O81": [2.71, 3.54, 7.93], "O82": [0.37, 8.59, 4.12], "O83": [4.63, 8.82, 1.57], "O84": [7.16, 8.22, 7.02], "O85": [6.14, 2.79, 3.45], "O86": [6.78, 7.31, 1.72], "O87": [5.08, 0.62, 0.07], "O88": [1.14, 3.99, 0.0], "O89": [2.34, 0.1, 5.33], "Zn90": [9.83, 5.36, 3.58], "Zn91": [2.28, 2.82, 9.67], "Zn92": [7.39, 9.79, 8.87], "Zn93": [10.49, 3.36, 5.53], "Zn94": [0.44, 1.03, 1.0], "Zn95": [2.74, 4.76, 0.84], "Zn96": [8.29, 6.26, 0.84], "Zn97": [6.44, 6.92, 8.48], "Zn98": [6.34, 9.05, 0.74], "Zn99": [7.48, 4.16, 9.4], "Zn100": [1.2, 10.24, 3.52], "Zn101": [8.39, 1.27, 0.77], "Zn102": [10.22, 1.29, 3.25], "Zn103": [0.48, 7.66, 5.94], "Zn104": [1.86, 7.53, 8.55], "C105": [2.57, 9.74, 6.59]}}, "gap_in_hse06_ev": 2.7, "gap_in_r2scan_ev": 1.5, "levels": [{"charges": "+1/0", "above_valence_edge_in_hse06_ev": null, "below_conduction_edge_in_hse06_ev": null, "notes_on_hse06": ["Here there is no value, as a carrier is spread over the cell at charge 0."]}, {"charges": "0/−1", "above_valence_edge_in_hse06_ev": null, "below_conduction_edge_in_hse06_ev": null, "notes_on_hse06": ["Here there is no value, as a carrier is spread over the cell at charge 0."]}, {"charges": "+1/−1", "above_valence_edge_in_hse06_ev": 3.18, "below_conduction_edge_in_hse06_ev": -0.48, "above_valence_edge_in_r2scan_ev": 2.19, "notes_on_hse06": ["Here it lies above the conduction edge, so charge −1 is at best metastable."]}], "vertical_levels": [{"from_charge": "−1", "to_charge": "0", "above_valence_edge_in_hse06_ev": 0.61, "below_conduction_edge_in_hse06_ev": 2.09}], "states_in_hse06": [{"charge": "+1", "unpaired_electrons": 0, "lowest_of_the_charges_tried_at_fermi_levels": "throughout the gap", "formation_energy_in_r2scan_ev": 1.08, "correction_included_in_hse06_ev": -0.01, "bonds_of_the_added_C": "O at 1.26, O at 1.29, O at 1.29 Å", "unpaired_electrons_tried_in_either_method": [0], "starts": {"HSE06": 1, "r²SCAN": 7}, "largest_force_ev_per_angstrom": 0.016, "relaxed_positions_of_atoms_that_moved_over_0.15_angstrom": {"Ga2": [4.63, 1.53, 4.31], "Ga5": [9.24, 9.3, 11.52], "Ga14": [9.11, 8.55, 6.91], "In15": [2.22, 1.88, 6.67], "In16": [7.83, 2.33, 4.68], "In19": [4.18, 7.07, 5.89], "In21": [4.52, 4.41, 3.59], "In22": [0.24, 10.58, 9.06], "In24": [3.41, 0.97, 1.28], "In27": [4.38, 9.81, 8.84], "O34": [2.85, 0.07, 7.83], "O36": [10.23, 7.18, 6.86], "O44": [9.4, 10.03, 8.08], "O58": [4.39, 8.88, 6.92], "O62": [7.06, 2.65, 0.37], "O66": [0.46, 1.49, 7.93], "O68": [9.44, 9.99, 2.57], "O72": [2.88, 10.3, 2.62], "O76": [-0.33, 9.94, 10.92], "O77": [1.08, 9.3, 7.38], "O79": [2.2, 6.85, 6.92], "O84": [7.33, 8.44, 7.19], "O85": [5.98, 2.73, 3.63], "O87": [4.94, 0.53, -0.09], "O89": [2.07, -0.2, 5.79], "Zn90": [9.73, 5.46, 3.5], "Zn93": [10.56, 3.48, 5.42], "C105": [1.87, 10.2, 6.91]}}, {"charge": "0", "unpaired_electrons": 1, "carriers": "some spread over the cell", "bonds_of_the_added_C": "O at 1.26, O at 1.28, O at 1.30 Å", "atoms_with_most_spin": [{"atom": "In22", "spin": 0.04, "from_the_added_atom_angstrom": 2.8, "bonds": "O at 2.06, O at 2.14, O at 2.20, O at 2.21, O at 2.32 Å"}], "other_minima": [{"uncorrected_energy_over_this_in_hse06_ev": 0.21, "unpaired_electrons": 1}, {"uncorrected_energy_over_this_in_hse06_ev": 1.29, "unpaired_electrons": 1, "carriers": "on or beside the defect"}], "unpaired_electrons_tried_in_either_method": [1], "starts": {"HSE06": 6, "r²SCAN": 16}, "largest_force_ev_per_angstrom": 0.006, "relaxed_positions_of_atoms_that_moved_over_0.15_angstrom": {"Ga2": [4.63, 1.54, 4.31], "Ga5": [9.24, 9.31, 11.55], "Ga14": [9.1, 8.55, 6.92], "In15": [2.18, 1.85, 6.66], "In16": [7.84, 2.31, 4.69], "In19": [4.18, 7.06, 5.9], "In21": [4.52, 4.42, 3.6], "In22": [0.21, 10.53, 9.06], "In24": [3.39, 0.97, 1.27], "In27": [4.38, 9.81, 8.83], "O34": [2.8, 0.05, 7.84], "O36": [10.21, 7.16, 6.85], "O44": [9.35, 9.96, 8.15], "O58": [4.39, 8.89, 6.91], "O59": [9.51, 9.71, 5.55], "O62": [7.06, 2.65, 0.38], "O66": [0.28, 1.36, 7.77], "O68": [9.43, 10.0, 2.6], "O72": [2.88, 10.29, 2.61], "O76": [-0.31, 9.93, 10.96], "O77": [1.09, 9.25, 7.34], "O78": [1.75, 1.01, 10.4], "O84": [7.31, 8.4, 7.14], "O85": [5.99, 2.74, 3.65], "O87": [4.93, 0.52, -0.1], "O89": [2.1, -0.24, 5.77], "Zn90": [9.71, 5.49, 3.49], "Zn93": [10.57, 3.52, 5.37], "C105": [1.87, 10.16, 6.89]}}, {"charge": "−1", "unpaired_electrons": 0, "carriers": "on or beside the defect", "formation_energy_in_r2scan_ev": 5.45, "correction_included_in_hse06_ev": 0.25, "bonds_of_the_added_C": "O at 1.28, O at 1.28, Zn at 2.01 Å", "unpaired_electrons_tried_in_either_method": [0, 2], "starts": {"HSE06": 1, "r²SCAN": 17}, "largest_force_ev_per_angstrom": 0.039, "relaxed_positions_of_atoms_that_moved_over_0.15_angstrom": {"Ga2": [4.64, 1.61, 4.44], "Ga8": [9.25, 0.42, 6.55], "Ga9": [1.58, 2.93, 3.56], "In15": [2.28, 1.63, 6.9], "In16": [7.8, 2.44, 4.72], "In19": [4.06, 7.0, 6.0], "In21": [4.51, 4.49, 3.62], "In22": [1.15, 10.64, 9.35], "In24": [3.62, 1.03, 1.5], "In25": [7.33, 5.39, 6.05], "In27": [4.33, 9.94, 8.72], "O33": [0.84, 1.13, 3.11], "O34": [3.18, 0.63, 8.52], "O39": [5.01, -0.12, 4.49], "O44": [9.02, 9.91, 7.86], "O47": [3.32, 7.64, 4.09], "O58": [4.38, 8.87, 6.86], "O64": [5.97, 8.61, 4.07], "O65": [7.43, 0.67, 5.88], "O66": [0.63, 1.51, 8.33], "O67": [6.7, 3.3, 6.33], "O68": [9.43, 10.06, 2.44], "O72": [2.85, 10.24, 2.62], "O73": [1.68, 7.8, 1.46], "O74": [8.29, 1.99, 2.71], "O75": [1.36, 2.96, 5.42], "O77": [1.01, 9.4, 7.66], "O78": [1.88, 1.18, 10.95], "O79": [2.21, 6.72, 7.03], "O80": [4.2, 2.05, 6.13], "O82": [0.27, 8.53, 3.78], "O84": [7.21, 8.01, 6.71], "O85": [5.94, 2.79, 3.68], "O87": [5.17, 0.53, 0.16], "O89": [1.67, -0.27, 5.86], "Zn94": [0.38, 1.01, 1.22], "Zn103": [0.54, 7.63, 5.74], "Zn104": [1.74, 7.62, 8.59], "C105": [1.13, 9.44, 6.38]}}]}